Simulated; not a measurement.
{"formula": "RbKCO3", "space_group": "C2/c", "property": "band gap", "method": {"name": "HSE06, without phonons or spin–orbit coupling, but for the values that name the coupling", "program": "dft", "known_error": "In our tests on crystals other than halides to which it gave 4 to 6 eV, HSE06 missed 14 measured band gaps by 0.4 eV on average, nearly always too narrow, and 28 edges of absorption by as much, either way."}, "structure": {"cell": {"a": 5.828, "b": 10.193, "c": 6.679, "beta": 97.56}, "sites": [["Rb", "4e", 0, 0.332, 0.25], ["K", "4a", 0, 0, 0], ["C", "4e", 0, 0.6654, 0.25], ["O", "4e", 0, 0.7922, 0.25], ["O", "8f", 0.1787, 0.3978, 0.705]], "relaxed_in": "r²SCAN", "starting_structure": "a calculated one, made by putting other elements into a structure from the Materials Project or the Crystallography Open Database and relaxing it with the learned potential PET-OMat"}, "values": {"band_gap_eV": 5.73, "gap_type": "direct", "valence_top_at": "Γ", "conduction_bottom_at": "Γ", "least_direct_gap_eV": 5.73, "band_gap_with_spin_orbit_eV": 5.73}, "ground_state": {"method": "r²SCAN", "program": "dft", "energy_above_hull_meV_per_atom": 0, "band_gap_eV": 4.56, "magnetic_order": "none"}, "notes_on_the_results": {"notes": ["Spin–orbit coupling doesn't change the gap in r²SCAN on this structure, and so is taken not to change HSE06's."]}, "run_times": {"this_property": ["HSE06 single point with band energies (12 atoms, 30 k-points, bands at 4 k-points): 6 s on 16 vCPUs (AMD EPYC).", "r²SCAN+SOC single point with band energies (12 atoms, 60 k-points, with a search for the band edges over many further k-points): 7 s on 16 vCPUs (AMD EPYC).", "Together these used 3.5 vCPU-minutes.", "Of these, the runs added for a study of the band edges with spin–orbit coupling (methods run: r²SCAN+SOC) used 1.9 vCPU-minutes.", "A calculation may also rest on runs that weren't added for it."]}}